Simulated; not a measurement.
{"formula": "ScRu", "space_group": "Pm-3m", "property": "phonon spectrum", "method": {"name": "harmonic phonons by finite displacements in r²SCAN", "program": "The DFT code for the forces and phonopy 4.13 for the interpolation, with our own scripts for the force constants and sums", "known_error": "In our tests on crystals that r²SCAN makes metals without moments, the entropy at 298 K was typically 2% from the measured one and at worst 13% too low (13 crystals), the highest optical frequency at Γ, without any longitudinal shift, typically 4% and at worst 14% (14), and the zone's boundary wasn't tested."}, "notes": ["The force constants are from frozen waves at 6 distinct wavevectors, on a superlattice that is at least 11 Å across.", "The electrons are smeared by 0.15 eV, which weakens any anomaly that comes from the Fermi surface.", "The sums over the modes are given whether or not the crystal survives to each temperature, and leave out anharmonicity, thermal expansion and the electrons' part.", "The k-points can move a metal's low modes far: in our tests a denser mesh raised one by half in one metal, and made a large imaginary one real in another.", "An instability that the Fermi surface causes between the calculated wavevectors could be missed, as could a weak one to a uniform strain.", "The Debye temperature is that of a Debye spectrum with the same mean frequency, and can lie far from the usual one, which rests on the sound waves.", "The dispersion's lines are in the reciprocal axes of the conventional cell, and run from Γ up to the wave that doubles the primitive cell. A point with * is interpolated, which is least sure for the lowest branches, and can make a real mode imaginary."], "values": {"has_imaginary_modes": false, "highest_frequency_cm-1": 304, "optical_frequencies_at_gamma_cm-1": [214, 214, 214], "frequencies_at_zone_boundary_cm-1": {"M": [124, 124, 154, 156, 260, 260], "X": [127, 127, 144, 144, 165, 304], "R": [137, 137, 137, 256, 256, 256]}, "dispersion_cm-1": {"(ζ, 0, 0)": {"ζ = 0": [0, 0, 0, 214, 214, 214], "ζ = 1/8*": [31, 31, 76, 209, 209, 228], "ζ = 1/4*": [64, 64, 130, 193, 193, 262], "ζ = 3/8*": [99, 99, 157, 168, 168, 292], "ζ = 1/2": [127, 127, 144, 144, 165, 304]}, "(ζ, ζ, 0)": {"ζ = 0": [0, 0, 0, 214, 214, 214], "ζ = 1/8*": [44, 64, 94, 204, 221, 225], "ζ = 1/4": [93, 105, 148, 181, 237, 241], "ζ = 3/8*": [121, 137, 143, 161, 253, 254], "ζ = 1/2": [124, 124, 154, 156, 260, 260]}, "(ζ, ζ, ζ)": {"ζ = 0": [0, 0, 0, 214, 214, 214], "ζ = 1/8*": [70, 70, 108, 216, 216, 221], "ζ = 1/4*": [117, 117, 153, 226, 226, 233], "ζ = 3/8*": [135, 135, 136, 244, 244, 252], "ζ = 1/2": [137, 137, 137, 256, 256, 256]}}, "density_of_states": {"bin_width_cm-1": 20, "percent_of_modes": [0, 0, 1, 2, 4, 7, 22, 15, 5, 7, 8, 8, 12, 6, 2, 0]}, "mean_frequency_cm-1": 175, "mean_frequency_by_element_cm-1": {"Sc": 212, "Ru": 138}, "debye_temperature_of_the_mean_frequency_K": 335, "widest_gap_cm-1": 0, "zero_point_energy_meV_per_atom": 32.5, "vibrational_free_energy_meV_per_atom": {"50 K": 32, "100 K": 29, "200 K": 12, "298 K": -15, "600 K": -143, "1000 K": -372}, "vibrational_entropy_J_per_K_mol_atoms": {"50 K": 2.2, "100 K": 9.4, "200 K": 22.5, "298 K": 31.5, "600 K": 48.4, "1000 K": 61.0}, "isochoric_heat_capacity_J_per_K_mol_atoms": {"50 K": 5.8, "100 K": 15.2, "200 K": 21.7, "298 K": 23.4, "600 K": 24.5, "1000 K": 24.8}, "isochoric_specific_heat_at_298_K_J_per_g_K": 0.32, "mean_on_site_force_constant_N_per_m": {"Sc": 126, "Ru": 121}, "rms_displacement_along_one_axis_at_298_K_Å": {"Sc": 0.076, "Ru": 0.072}, "rms_displacement_along_one_axis_at_0_K_Å": {"Sc": 0.044, "Ru": 0.036}}, "structure": {"cell": {"a": 3.193}, "sites": [["Sc", "1a", 0, 0, 0], ["Ru", "1b", 0.5, 0.5, 0.5]], "relaxed_in": "r²SCAN", "starting_structure": "a measured one from the Crystallography Open Database"}, "ground_state": {"method": "r²SCAN", "program": "dft", "energy_above_hull_meV_per_atom": 0, "magnetic_order": "none"}, "notes_on_the_results": {"notes": ["The zone's boundary is listed only where a wave doubles the cell. The softest mode there has 88% of its kinetic energy on Ru and 12% on Sc. Ru moves furthest.", "The spectrum has no gap wider than 6 cm⁻¹."]}, "run_times": {"this_property": ["r²SCAN single point, 8 runs: from 6 s (2 atoms, 6,912 k-points) to 5.9 min (8 atoms, 1,728 k-points) on 4 vCPUs, summing to 17 min.", "phonopy, phonon spectrum and thermal properties from given force constants (2 atoms): 2 s on 4 vCPUs (Intel Xeon).", "phonopy, phonon density of states from given force constants (2 atoms): 2 s on 4 vCPUs (AMD EPYC).", "phonopy, phonon dispersion from given force constants (2 atoms): 1 s on 4 vCPUs (Intel Xeon).", "Together these used 70 vCPU-minutes."]}}